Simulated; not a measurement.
{"formula": "Ca2ScRuO6", "space_group": "P2_1/c", "property": "band gap and magnetic moments under pressure", "method": {"name": "r²SCAN, from cells of slightly less and more volume with the shape and atoms relaxed, at 0 K", "program": "dft", "known_error": "In our tests of r²SCAN on nine mostly stiff crystals without moments, the gap's dE/d ln V was on average 1.0 eV from the measured one and its dE/dP 7 meV per GPa, though a soft crystal's error per GPa can be many times that, and those tests say nothing of a magnet's slopes."}, "notes": ["The remaining notes are on the crystal's structure and ground state.", "r²SCAN can choose the wrong magnetic order, or give one to a crystal that really has none."], "caution": "Some of these results are doubtful; see the notes after them.", "values": {"gap_slope_with_pressure_meV_per_GPa": -5.1, "gap_slope_with_log_volume_eV": 0.86, "least_direct_gap_slope_with_log_volume_eV": 0.7, "log_moment_slope_with_log_volume": 0.12, "hydrostatic_bulk_modulus_GPa": 169}, "structure": {"cell": {"a": 5.436, "b": 5.6, "c": 9.466, "beta": 124.83}, "sites": [["Ca", "4e", 0.2629, 0.0534, 0.7497], ["Sc", "2a", 0, 0, 0], ["Ru", "2d", 0.5, 0, 0.5], ["O", "4e", 0.1656, 0.0298, 0.2589], ["O", "4e", 0.2586, 0.6962, 0.0476], ["O", "4e", 0.358, 0.2127, 0.0504]], "relaxed_in": "r²SCAN", "starting_structure": "a calculated one from the Alexandria database"}, "ground_state": {"method": "r²SCAN", "program": "dft", "energy_above_hull_meV_per_atom": 0, "band_gap_eV": 0.98, "magnetic_order": "antiferromagnetic"}, "notes_on_the_results": {"notes": ["With 2% less and more volume (steps of 0.02 in ln V), and the shape and atoms relaxed, in the same magnetic order, the pressure changes by +3.53 and −3.24 GPa, which is a bulk modulus of 169 GPa. Each 1% of volume changes a by 0.35%, b by 0.30% and c by 0.34%, and the angles too.", "The r²SCAN gap changes by −18 meV when squeezed and by +17 meV when stretched, so dE/d ln V is 0.86 eV and dE/dP is −5.1 meV per GPa.", "The least direct gap changes by −15 meV when squeezed and by +13 meV when stretched, so its dE/d ln V is 0.70 eV and its dE/dP is −4.1 meV per GPa.", "The integral of the spin density's size, which is 0.30 μB per atom, changes by −0.24% when squeezed and by +0.24% when stretched, so d ln m/d ln V is 0.12.", "A slope of under 1 eV in the volume is within the method's error, so even its sign is unsure.", "The remaining notes are on the crystal's structure and ground state.", "Without a U, the gap in r²SCAN of a compound with moments on an open d shell can be several times too narrow.", "The ground state leaves out spin–orbit coupling, which is strong on Ru, and can change or remove the moments, and with them the order and any gap."]}, "run_times": {"this_property": ["r²SCAN relaxation in a fixed cell, 7 runs (20 atoms, 168 k-points, spin-polarised): from 41 s (2 steps) to 86 s (4 steps) on 16 vCPUs (AMD EPYC), summing to 6.5 min.", "r²SCAN single point with band energies, 3 runs (20 atoms, 168 k-points, spin-polarised): from 32 s (bands at 64 k-points) to 42 s (bands at 102 k-points) on 16 vCPUs (AMD EPYC), summing to 1.9 min.", "Together these used 2.3 vCPU-hours."]}}